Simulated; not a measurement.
{"series": "The (31-42) twin boundary in hcp crystals", "what_changes": "the crystal", "about": "These values are gathered from the members' own records, and the series may have further members that aren't given here. A pair of members is compared in the methods that have both. The methods disagree on it if two put it in opposite orders, each by more than any stated margin, and it's otherwise too close to tell if one is within that margin. Signs are counted likewise. A percentage is null where the mean size is within the margin. Agreement between methods doesn't show that they're right.", "quantities": [{"quantity": "the boundary's energy, in J/m²", "methods_and_checks": [{"for": ["Co"], "about": "DFT at 0 K in the DFT code, on the lowest form that a search with potentials found, but for any that was set aside. The parted faces keep the boundary's repeat, with no larger reconstruction, and may keep part of the boundary. This sort missed its lab check, of clean boundaries in metals. The median of three of our higher-energy boundaries stood for a polycrystal. The energies were measured hot, and ours are at 0 K. Works of separation are unchecked."}, {"for": ["Hf", "Os", "Re", "Ru", "Ti", "Zr"], "about": "DFT at 0 K in the DFT code, on the lowest form that a search with potentials found, but for any that was set aside. r²SCAN relaxed it, and PBEsol and RPBE are single points, scaled to their own bulk volumes. The parted faces keep the boundary's repeat, with no larger reconstruction, and may keep part of the boundary. This sort missed its lab check, of clean boundaries in metals. The median of three of our higher-energy boundaries stood for a polycrystal. The energies were measured hot, and ours are at 0 K. Works of separation are unchecked."}], "members": [{"member": "Co"}, {"member": "Hf", "note": "The grains are distorted even in their middles (an atom's neighbours lie up to 0.16 Å from their places), so the two boundaries interact. 55% of the cell's atoms fit neither grain, so this is a wide layer, perhaps of another phase, whose energy needn't be a sharp boundary's and may depend on the cell.", "r²SCAN": 0.923, "PBEsol": 0.861, "RPBE": 0.861}, {"member": "Os", "r²SCAN": 2.588, "PBEsol": 2.713, "RPBE": 2.385}, {"member": "Re", "note": "The grains are distorted even in their middles (an atom's neighbours lie up to 0.15 Å from their places), so the two boundaries interact. ", "r²SCAN": 1.71, "PBEsol": 1.953, "RPBE": 1.69}, {"member": "Ru", "r²SCAN": 2.059, "PBEsol": 2.206, "RPBE": 1.883}, {"member": "Ti", "note": "In our r²SCAN single points the ω phase lies about 15 meV an atom below hcp, so an ω-like core would be favoured. The grains are distorted even in their middles (an atom's neighbours lie up to 0.25 Å from their places), so the two boundaries interact. 52% of the cell's atoms fit neither grain, so this is a wide layer, perhaps of another phase, whose energy needn't be a sharp boundary's and may depend on the cell.", "r²SCAN": 0.703, "PBEsol": 0.664, "RPBE": 0.68}, {"member": "Zr", "note": "In our r²SCAN single points the ω phase lies about 15 meV an atom below hcp, so an ω-like core would be favoured. The grains are distorted even in their middles (an atom's neighbours lie up to 0.20 Å from their places), so the two boundaries interact. 58% of the cell's atoms fit neither grain, so this is a wide layer, perhaps of another phase, whose energy needn't be a sharp boundary's and may depend on the cell.", "r²SCAN": 0.632, "PBEsol": 0.601, "RPBE": 0.617}]}, {"quantity": "the work of separation, in J/m²", "methods_and_checks": [{"for": ["Co"], "about": "DFT at 0 K in the DFT code, on the lowest form that a search with potentials found, but for any that was set aside. The parted faces keep the boundary's repeat, with no larger reconstruction, and may keep part of the boundary. This sort missed its lab check, of clean boundaries in metals. The median of three of our higher-energy boundaries stood for a polycrystal. The energies were measured hot, and ours are at 0 K. Works of separation are unchecked."}, {"for": ["Hf", "Os", "Re", "Ru", "Ti", "Zr"], "about": "DFT at 0 K in the DFT code, on the lowest form that a search with potentials found, but for any that was set aside. r²SCAN relaxed it, and PBEsol and RPBE are single points, scaled to their own bulk volumes. The parted faces keep the boundary's repeat, with no larger reconstruction, and may keep part of the boundary. This sort missed its lab check, of clean boundaries in metals. The median of three of our higher-energy boundaries stood for a polycrystal. The energies were measured hot, and ours are at 0 K. Works of separation are unchecked."}], "members": [{"member": "Co"}, {"member": "Hf", "note": "The grains are distorted even in their middles (an atom's neighbours lie up to 0.16 Å from their places), so the two boundaries interact. 55% of the cell's atoms fit neither grain, so this is a wide layer, perhaps of another phase, whose energy needn't be a sharp boundary's and may depend on the cell.", "r²SCAN": 3.24, "PBEsol": 3.32, "RPBE": 2.7}, {"member": "Os", "r²SCAN": 5.67, "PBEsol": 5.94, "RPBE": 4.82}, {"member": "Re", "note": "The grains are distorted even in their middles (an atom's neighbours lie up to 0.15 Å from their places), so the two boundaries interact. ", "r²SCAN": 5.5, "PBEsol": 5.69, "RPBE": 4.7}, {"member": "Ru", "r²SCAN": 4.89, "PBEsol": 5.23, "RPBE": 4.07}, {"member": "Ti", "note": "In our r²SCAN single points the ω phase lies about 15 meV an atom below hcp, so an ω-like core would be favoured. The grains are distorted even in their middles (an atom's neighbours lie up to 0.25 Å from their places), so the two boundaries interact. 52% of the cell's atoms fit neither grain, so this is a wide layer, perhaps of another phase, whose energy needn't be a sharp boundary's and may depend on the cell.", "r²SCAN": 3.44, "PBEsol": 3.85, "RPBE": 3.08}, {"member": "Zr", "note": "In our r²SCAN single points the ω phase lies about 15 meV an atom below hcp, so an ω-like core would be favoured. The grains are distorted even in their middles (an atom's neighbours lie up to 0.20 Å from their places), so the two boundaries interact. 58% of the cell's atoms fit neither grain, so this is a wide layer, perhaps of another phase, whose energy needn't be a sharp boundary's and may depend on the cell.", "r²SCAN": 2.99, "PBEsol": 3.15, "RPBE": 2.55}]}, {"quantity": "the excess volume, in Å³/Å²", "methods_and_checks": [{"for": ["Co"], "about": "DFT at 0 K in the DFT code, on the lowest form that a search with potentials found, but for any that was set aside. The parted faces keep the boundary's repeat, with no larger reconstruction, and may keep part of the boundary. This sort missed its lab check, of clean boundaries in metals. The median of three of our higher-energy boundaries stood for a polycrystal. The energies were measured hot, and ours are at 0 K. Works of separation are unchecked."}, {"for": ["Hf", "Os", "Re", "Ru", "Ti", "Zr"], "about": "DFT at 0 K in the DFT code, on the lowest form that a search with potentials found, but for any that was set aside. r²SCAN relaxed it, and PBEsol and RPBE are single points, scaled to their own bulk volumes. The parted faces keep the boundary's repeat, with no larger reconstruction, and may keep part of the boundary. This sort missed its lab check, of clean boundaries in metals. The median of three of our higher-energy boundaries stood for a polycrystal. The energies were measured hot, and ours are at 0 K. Works of separation are unchecked."}], "members": [{"member": "Co"}, {"member": "Hf", "note": "The grains are distorted even in their middles (an atom's neighbours lie up to 0.16 Å from their places), so the two boundaries interact. 55% of the cell's atoms fit neither grain, so this is a wide layer, perhaps of another phase, whose energy needn't be a sharp boundary's and may depend on the cell.", "r²SCAN": 0.17}, {"member": "Os", "r²SCAN": 0.34}, {"member": "Re", "note": "The grains are distorted even in their middles (an atom's neighbours lie up to 0.15 Å from their places), so the two boundaries interact. ", "r²SCAN": 0.25}, {"member": "Ru", "r²SCAN": 0.3}, {"member": "Ti", "note": "In our r²SCAN single points the ω phase lies about 15 meV an atom below hcp, so an ω-like core would be favoured. The grains are distorted even in their middles (an atom's neighbours lie up to 0.25 Å from their places), so the two boundaries interact. 52% of the cell's atoms fit neither grain, so this is a wide layer, perhaps of another phase, whose energy needn't be a sharp boundary's and may depend on the cell.", "r²SCAN": 0.12}, {"member": "Zr", "note": "In our r²SCAN single points the ω phase lies about 15 meV an atom below hcp, so an ω-like core would be favoured. The grains are distorted even in their middles (an atom's neighbours lie up to 0.20 Å from their places), so the two boundaries interact. 58% of the cell's atoms fit neither grain, so this is a wide layer, perhaps of another phase, whose energy needn't be a sharp boundary's and may depend on the cell.", "r²SCAN": 0.09}]}]}